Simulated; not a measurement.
{"formula": "CsGaTe2", "space_group": "C2/c", "property": "surface energy and band edges", "of": {"face": "(1 1 0)", "termination": "GaTe2, with CsTe at 1.86 Å beneath it as cut"}, "method": {"name": "r²SCAN+rVV10 on a slab, with HSE06 for the band edges that are marked so", "program": "dft", "known_error": "In our tests on ten faces, ionisation energies were on average 0.4 eV off in HSE06 and 0.8 in r²SCAN, and up to 1.1 and 1.7 too low (MgO), and seven faces' affinities 0.3 and 0.4 eV off on average, and up to 0.9 and 1.2; the surface energy is untested."}, "notes": ["The band edges are the crystal's own, and leave out the face's states in the gap.", "The cut isn't flat, but goes round some atoms.", "The cut breaks 12.0 Cs–Te (3.88 to 4.22 Å) and 1.3 Ga–Te (2.65 Å) bonds per nm², for the two new faces together.", "The slab is bare and stoichiometric. A learned potential (PET-OMat) chose its cut and starting positions, from which r²SCAN+rVV10 relaxed it, with its middle held. A reconstruction may have been missed.", "The remaining notes are on the crystal's structure and ground state.", "The gap in r²SCAN+rVV10 is typically 20 to 30% too narrow, by our tests.", "With spin–orbit coupling a gap in r²SCAN+rVV10 is usually too narrow, so it needn't be nearer the real one than the gap without."], "caution": "The crystal's structure or ground state is in some doubt; see the notes after the results.", "structure": {"cell": {"a": 11.857, "b": 11.857, "c": 17.959, "beta": 99.49}, "sites": [["Cs", "8f", 0.0375, 0.1872, 0.4001], ["Cs", "8f", 0.2143, 0.4374, 0.1067], ["Ga", "8f", 0.1038, 0.1887, 0.6703], ["Ga", "8f", 0.1438, 0.4365, 0.8291], ["Te", "4e", 0, 0.4259, 0.25], ["Te", "4e", 0, 0.9485, 0.25], ["Te", "8f", 0.0433, 0.313, 0.9213], ["Te", "8f", 0.2077, 0.0622, 0.5802], ["Te", "8f", 0.2388, 0.1875, 0.2503]], "relaxed_in": "r²SCAN+rVV10", "starting_structure": "a measured one from the Crystallography Open Database", "slab": {"atoms": 96, "thickness_A": 25.0, "surface_cell": {"a": 8.38, "b": 17.96, "gamma": 83.3}}}, "values": {"surface_energy_J_per_m2": 0.32, "ionisation_energy_eV": 4.71, "electron_affinity_eV": 2.89, "ionisation_energy_hse06_eV": 4.96, "electron_affinity_hse06_eV": 2.67, "gap_at_face_eV": 1.57, "filled_surface_states_above_valence_top_eV": 0.11, "empty_surface_states_below_conduction_bottom_eV": 0.15, "tensile_surface_stress_averaged_over_directions_N_per_m": 0.0, "outer_atoms_move_out_from_slab_middle_A": {"Te": 0.0, "Ga": -0.6}}, "ground_state": {"method": "r²SCAN+rVV10", "program": "dft", "energy_above_hull_meV_per_atom": 0, "magnetic_order": "none"}, "notes_on_the_results": {"notes": ["The values leave out spin–orbit coupling, which takes the crystal's gap from 1.82 to 1.69 eV, and can move both band edges.", "Another cut of this face gives 0.33 J/m².", "The remaining notes are on the crystal's structure and ground state.", "Only estimates put some other structures of this formula higher, so one may still be lower. They rest partly on a stored DFT result in the DFT code's r²SCAN, shifted by a fit to the scale of the DFT code's r²SCAN+rVV10, and partly on a structure that a learned potential relaxed, and DFT didn't.", "The ground state's band edges weren't searched for again with spin–orbit coupling, so its gap with that may be too wide."]}, "run_times": {"this_property": ["The learned potential PET-OMat, first guess at the structure, which DFT may not use (32 atoms): 10 s on 4 vCPUs (Intel Xeon).", "The learned potential PET-OMat, screening and relaxations of candidate slabs, 4 runs: from 2.6 min (at most 128 atoms, 1 face) to 7.5 min (at most 128 atoms, 13 faces) on 16 vCPUs, summing to 18 min.", "r²SCAN+rVV10 relaxation in a fixed cell, 8 runs (cell with vacuum): from 39 s (32 atoms, 4 k-points, 4 steps) to 5.5 min (96 atoms, 6 k-points, 6 steps) on 16 vCPUs (Intel Xeon), summing to 16 min.", "r²SCAN+rVV10 single point, 19 runs: from 15 s (32 atoms, 18 k-points) to 13 min (96 atoms, 21 k-points, cell with vacuum) on 16 vCPUs (Intel Xeon), summing to 39 min.", "r²SCAN+rVV10 single point with band energies, 5 runs: from 10 s (32 atoms, 9 k-points, bands at 1 k-point) to 9.7 min (96 atoms, 6 k-points, bands at 17 k-points, cell with vacuum) on 16 vCPUs (Intel Xeon), summing to 22 min.", "HSE06 single point with band energies (32 atoms, 4 k-points, bands at 2 k-points): 50 s on 32 vCPUs (Intel Xeon).", "HSE06 single point, 4 runs (cell with vacuum): from 87 s (32 atoms, 4 k-points) to 6.0 min (64 atoms, 2 k-points) on 16 vCPUs (Intel Xeon), summing to 18 min.", "Together these used 31 vCPU-hours.", "These runs were for 5 cuts of its faces together."]}}